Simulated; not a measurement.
{"formula": "Sc2AgAuSn2", "space_group": "Pm", "property": "plasma frequency and Fermi velocity", "method": {"name": "r²SCAN", "program": "The DFT code and BoltzTraP2 26.3.1", "known_error": "In our tests on 28 metals, its plasma frequencies missed the measured ones by 13% in the median and were mostly too high, most of all in the magnets Fe and FeSn, at 1.7 and 2.6 times the measured."}, "notes": ["BoltzTraP2 interpolated the bands from 743 irreducible k-points. The sums over the Fermi surface are at 300 K, without spin–orbit coupling. The plasma frequency is Drude's, unscreened. All electrons are taken to have one mean free path λ, which isn't calculated. Correlations that make electrons heavier are left out."], "caution": "Some of these results are doubtful; see the notes after them.", "values": {"plasma_frequency_eV": 0.47, "rms_fermi_velocity_1e5_m_per_s": 1.99, "resistivity_times_mean_free_path_1e-16_ohm_m2": 473, "lowest_plasma_frequency_eV": 0.45, "highest_plasma_frequency_eV": 0.52, "resistivity_times_mean_free_path_along_best_axis_1e-16_ohm_m2": 420, "resistivity_times_mean_free_path_along_worst_axis_1e-16_ohm_m2": 506}, "structure": {"cell": {"a": 7.928, "b": 4.576, "c": 15.178, "beta": 100.01}, "sites": [["Sc", "1a", 0, 0, 0], ["Sc", "1a", 0.2482, 0, 0.7503], ["Sc", "1a", 0.4969, 0, 0.4993], ["Sc", "1a", 0.7494, 0, 0.2501], ["Sc", "1b", 0.0039, 0.5, 0.5021], ["Sc", "1b", 0.2517, 0.5, 0.2515], ["Sc", "1b", 0.5009, 0.5, -0.0001], ["Sc", "1b", 0.7535, 0.5, 0.7515], ["Ag", "1a", 0.0632, 0, 0.188], ["Ag", "1a", 0.5631, 0, 0.688], ["Ag", "1a", 0.8131, 0, 0.4385], ["Ag", "1b", 0.5626, 0.5, 0.1876], ["Au", "1a", 0.3128, 0, 0.9376], ["Au", "1b", 0.0636, 0.5, 0.6887], ["Au", "1b", 0.3125, 0.5, 0.4381], ["Au", "1b", 0.8134, 0.5, 0.938], ["Sn", "1a", 0.123, 0, 0.3748], ["Sn", "1a", 0.3755, 0, 0.126], ["Sn", "1a", 0.6251, 0, 0.8747], ["Sn", "1a", 0.8735, 0, 0.625], ["Sn", "1b", 0.1262, 0.5, 0.876], ["Sn", "1b", 0.378, 0.5, 0.6264], ["Sn", "1b", 0.6274, 0.5, 0.3754], ["Sn", "1b", 0.8761, 0.5, 0.1265]], "relaxed_in": "r²SCAN", "starting_structure": "a calculated one from the Open Quantum Materials Database"}, "ground_state": {"method": "r²SCAN", "program": "dft", "energy_above_hull_meV_per_atom": 13, "magnetic_order": "none"}, "notes_on_the_results": {"notes": ["The plasma frequency is 0.52 eV at 24° from the normal to the bc plane and 0.45 across that direction, with a root mean square of 0.47. On their own k-mesh, these sums have 0.049 states per eV and atom at the Fermi level.", "The resistivity times λ is 420 × 10⁻¹⁶ Ω m² at 24° from the normal to the bc plane, 505 at 2° from [10−1] and 506 along b, with a harmonic mean of 473.", "In this method it has few carriers, whose number rests on a slight overlap of the bands, so these figures are only rough.", "The remaining notes are on the crystal's structure and ground state.", "The ground state's bands, in r²SCAN, touch or overlap only slightly, and that functional can close a real gap."]}, "run_times": {"this_property": ["r²SCAN single point with band energies, 7 runs (24 atoms, 80 k-points): from 67 s (bands at 46 k-points) to 7.1 min (bands at 320 k-points) on 16 vCPUs, summing to 32 min.", "BoltzTraP2, band interpolation and Boltzmann transport, 4 runs (24 atoms): from 1 s (7 bands, 46 irreducible k-points) to 3 s (9 bands, 743 irreducible k-points) on 4 vCPUs (AMD EPYC), summing to 9 s.", "Together these used 8.5 vCPU-hours."]}}